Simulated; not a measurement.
{"formula": "CaPd4Si4", "space_group": "P4_2/nmc", "property": "Bader charges", "method": {"name": "r²SCAN, with Bader's analysis of the density", "program": "our DFT code", "known_error": "In our tests on over 100 crystals, our DFT code's and VASP's mean charges of an element differed by 0.01 e in the median, and by about 0.3 e at most, in perchlorates, where our DFT code's match a calculation with all the electrons."}, "notes": ["A Bader charge is not an oxidation state: in a salt it's usually smaller, and in an alloy it also counts how the atoms share the space.", "Our own script averages the atoms' charges, and gives any maximum of the density on a bond between two like atoms of a non-metal or metalloid to those atoms.", "Electrons between the atoms, as in an electride, count as an atom's unless the density has a maximum there."], "structure": {"origin_choice": 2, "cell": {"a": 5.976, "c": 8.306}, "sites": [["Ca", "2a", 0.75, 0.25, 0.75], ["Pd", "8g", 0.25, 0.0145, 0.6292], ["Si", "8g", 0.25, 0.0543, 0.9231]], "relaxed_in": "r²SCAN", "starting_structure": "a calculated one from the Alexandria database"}, "values": {"mean_charges_e": {"Ca": 1.46, "Pd": -0.73, "Si": 0.36}, "mean_basin_volumes_Å3": {"Ca": 14.2, "Pd": 19.1, "Si": 14.4}}, "ground_state": {"method": "r²SCAN", "program": "our DFT code", "energy_above_hull_meV_per_atom": 94, "magnetic_order": "none"}, "run_times": {"this_property": ["Our DFT code, r²SCAN single point with Bader charges (18 atoms, 294 k-points): 72 s on 4 vCPUs (Intel Xeon)."]}}